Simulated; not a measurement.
{"formula": "AuZnAl", "space_group": "F-43m", "property": "relaxed structure and formation energy", "method": {"name": "r²SCAN", "program": "our DFT code", "known_error": "On alloys and other crystals with few anions or none in our tests, it missed measured formation enthalpies by 0.05 eV per atom and volumes by 1.5% on average. Its competing phases and elements may have used any of our builds. Put on one zero, their energies agreed within 0.13 meV per atom in nine of ten, but about one magnetic run in fifty ended in another state."}, "notes": ["A learned potential took the relaxation's first steps, and DFT finished it. No distortion of lower symmetry was looked for, except any that an order of spins or orbitals brings, so the crystal may be unstable against one.", "The values with spin–orbit coupling rest on a further run, with no atom moved. All the others leave it out. In our tests on six compounds, our DFT code and VASP differed by 0.01 eV per atom on average in the coupling's effect on the formation energy.", "The hull is built from a list of measured and predicted phases of these elements, in the same method. Most of those were relaxed by a learned potential and then loosely by DFT, which in a few left the potential's cell as it was.", "In our tests the cohesive energies of 22 transition metals missed by 0.4 eV per atom on average, and a compound carries its elements' errors in proportion.", "The states at the Fermi level are averaged over about 0.1 eV.", "The formation energy is relative to fcc Au, hcp Zn and fcc Al."], "values": {"formation_energy_eV_per_atom": -0.31, "energy_above_hull_meV_per_atom": 36, "cohesive_energy_eV_per_atom": 3.14, "band_gap_eV": 0.0, "states_at_fermi_level_per_eV_per_atom": 0.33, "unenhanced_sommerfeld_coefficient_mJ_per_K2_per_mol_of_atoms": 0.78, "density_g_per_cm3": 8.85, "volume_Å3_per_atom": 18.1, "magnetic_order": "none", "formation_energy_with_spin_orbit_eV_per_atom": -0.341, "band_gap_with_spin_orbit_eV": 0.0, "states_at_fermi_level_with_spin_orbit_per_eV_per_atom": 0.33, "dimensions_of_bonding": 3, "is_polar": false, "nearest_neighbours_Å": {"Au–Al": 2.6, "Au–Zn": 2.6}, "neighbours": {"Au": "4 Zn at 2.60 Å and 4 Al at 2.60 Å", "Zn": "4 Au at 2.60 Å and 6 Al at 3.01 Å", "Al": "4 Au at 2.60 Å and 6 Zn at 3.01 Å"}, "lowest_mixture_of_other_formulas": [{"formula": "AuAl2", "space_group": "Fm-3m", "share_of_atoms": 0.4, "formation_energy_eV_per_atom": -0.483, "structure_is_from": "the Materials Project"}, {"formula": "Au2Zn2Al", "space_group": "P2_1/m", "share_of_atoms": 0.333, "formation_energy_eV_per_atom": -0.313, "structure_is_from": "our own calculations"}, {"formula": "AuZn3", "space_group": "Pm-3n", "share_of_atoms": 0.267, "formation_energy_eV_per_atom": -0.18, "structure_is_from": "the Materials Project"}], "energy_above_that_mixture_meV_per_atom": 36}, "structure": {"cell": {"a": 6.011}, "sites": [["Au", "4a", 0, 0, 0], ["Zn", "4c", 0.25, 0.25, 0.25], ["Al", "4d", 0.75, 0.75, 0.75]], "relaxed_in": "r²SCAN", "before_relaxation": {"source": "a calculated one from the Open Quantum Materials Database", "space_group": "F-43m", "cell": {"a": 6.073}, "sites": [["Au", "4a", 0, 0, 0], ["Zn", "4c", 0.25, 0.25, 0.25], ["Al", "4d", 0.75, 0.75, 0.75]]}}, "notes_on_the_results": {"notes": ["Another structure of this formula, one from Alexandria in space group Fddd, lies 3 meV per atom below the crystal, which counts as a tie, and has nearly the same volume.", "No lower state came from starting with parallel spins."]}, "run_times": {"relaxation_and_ground_state": ["The learned potential PET-MAD, first guess at the structure, which DFT may not use (3 atoms): 13 s on 4 vCPUs (AMD EPYC).", "Our DFT code, r²SCAN single point, 4 runs (3 atoms): from 4 s (6×6×6 k-mesh, spin-polarised) to 5 s (9×9×9 k-mesh, spin-polarised, light settings) on 4 vCPUs, summing to 19 s.", "Our DFT code, r²SCAN relaxation, 2 runs (3 atoms, 4 steps): 6 s (9×9×9 k-mesh) and 17 s (16×16×16 k-mesh) on 4 vCPUs.", "Our DFT code, r²SCAN single point with band energies (3 atoms, 9×9×9 k-mesh, bands at 145 k-points): 8 s on 4 vCPUs (Intel Xeon).", "Our DFT code, r²SCAN single point with density of states (3 atoms, 14×14×14 k-mesh): 12 s on 4 vCPUs (Intel Xeon).", "Our DFT code, r²SCAN+SOC single point with density of states (3 atoms, 14×14×14 k-mesh): 8 s on 16 vCPUs (Intel Xeon).", "Together these used 7.1 vCPU-minutes."]}}